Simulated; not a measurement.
{"material": "an amorphous solid of 70.0% TeO₂, 19.0% WO₃, 7.0% Na₂O, 4.0% Nb₂O₅ by moles", "nominal_atomic_percent": {"Na": 4.18, "Nb": 2.39, "O": 66.87, "Te": 20.9, "W": 5.67}, "how_its_cells_were_made": "The learned potential PET-MAD-S 1.6 cooled 6 melts of about 100 atoms (starting temperature 2500 to 2900 K) at 56 to 63 K/ps, with its pressure corrected to DFT's, to 45% of their starting temperature, and then to 300 K in a few ps. VASP, in r²SCAN+rVV10 without spin, then relaxed each glass's atoms and volume at 0 K. Springs kept the hot anions from pairing. So fast a quench leaves more disorder than a real glass has, and the composition may really crystallise or unmix.", "cell": "Number 6 of 6. One cell's values scatter about the glass's.", "atoms_in_the_cell": {"Na": 5, "Nb": 3, "O": 67, "Te": 21, "W": 5}, "structure": {"method": "A learned potential's quench, last relaxed in r²SCAN+rVV10 by our DFT code.", "cubic_cell_side_angstrom": 11.565, "positions_angstrom": {"Na": [[4.84, 5.25, 0.6], [1.87, 7.24, 7.85], [11.1, 3.21, 2.08], [5.61, 4.57, 4.44], [7.64, 7.3, 1.59]], "Nb": [[11.36, 4.79, 8.72], [11.3, 8.51, 2.2], [7.14, 2.56, 1.78]], "O": [[9.85, 7.67, 1.8], [3.76, 5.95, 8.75], [1.88, 9.87, 2.12], [4.01, 4.44, 6.06], [10.52, 1.32, 4.68], [1.69, 1.01, 5.26], [9.84, 6.27, 8.78], [0.96, 3.33, 3.96], [3.15, 3.32, 8.35], [3.8, 3.3, 11.17], [5.53, 10.06, 5.41], [6.21, 0.45, 3.92], [4.21, 4.47, 2.65], [5.89, 3.51, 8.13], [11.03, 10.19, 1.21], [0.1, 2.72, 8.8], [5.2, 1.95, 1.7], [8.79, 6.53, 6.37], [6.3, 8.72, 8.22], [7.7, 4.43, 5.89], [2.72, 6.85, 5.39], [8.17, 10.14, 2.04], [7.47, 5.89, 3.45], [8.66, 1.36, 2.7], [1.96, 9.3, 8.81], [0.94, 0.67, 2.54], [11.34, 10.72, 6.79], [10.01, 6.84, 4.37], [4.0, 8.17, 7.28], [5.11, 10.27, 0.73], [3.34, 10.99, 10.41], [1.48, 4.45, 10.14], [8.44, 11.07, 4.74], [8.06, 8.56, 4.59], [11.06, 8.9, 8.84], [0.95, 4.93, 1.23], [6.72, 4.16, 0.75], [4.42, 2.36, 4.37], [9.71, 4.17, 3.98], [3.05, 0.71, 0.99], [7.73, 11.16, 8.47], [10.74, 9.35, 3.91], [2.02, 0.07, 8.11], [8.84, 10.28, 10.91], [7.05, 3.14, 3.45], [8.79, 6.09, 11.53], [8.52, 8.4, 9.14], [0.33, 6.45, 9.89], [0.24, 7.74, 5.97], [2.77, 9.7, 5.52], [3.51, 11.46, 3.65], [0.73, 7.63, 0.56], [6.28, 6.52, 9.95], [0.22, 1.92, 0.03], [11.26, 0.06, 9.53], [5.78, 6.06, 7.32], [5.45, 7.59, 0.99], [4.35, 8.47, 9.99], [1.06, 7.42, 3.24], [10.3, 4.03, 10.48], [8.93, 3.15, 0.85], [3.08, 6.42, 11.55], [0.83, 5.19, 7.35], [9.76, 4.12, 7.61], [7.28, 0.83, 0.56], [5.1, 0.77, 8.88], [6.53, 1.25, 6.45]], "Te": [[3.61, 2.76, 2.66], [9.92, 8.54, 5.42], [7.0, 10.01, 3.87], [4.74, 0.54, 5.14], [8.54, 1.44, 4.59], [10.55, 2.06, 10.22], [7.33, 9.79, 9.7], [1.2, 11.25, 0.92], [3.48, 10.47, 8.58], [8.93, 11.41, 0.93], [0.41, 2.41, 5.41], [2.44, 2.77, 10.08], [8.28, 4.39, 11.07], [4.06, 8.57, 0.37], [6.73, 1.43, 8.27], [8.2, 5.24, 7.63], [1.69, 10.97, 4.03], [4.08, 8.39, 5.43], [0.98, 6.41, 4.82], [4.66, 0.46, 0.07], [10.11, 7.7, 10.06]], "W": [[0.42, 10.49, 8.38], [1.36, 6.04, 11.53], [5.31, 7.26, 8.71], [4.43, 4.52, 7.72], [8.71, 5.46, 4.59]]}}, "density": {"method": "The volume that VASP's r²SCAN+rVV10 gave after the learned potential's quench.", "known_error": "It was 4% from the measured density (root mean square) in 45 oxide glasses and dense films.", "g_per_cm3": 5.44}, "thermal_conductivity": {"method": "Calculated by the harmonic theory of Allen and Feldman, in r²SCAN+rVV10 without spin, by our plane-wave PAW DFT code. That relaxed the cell's atoms again at its volume, to 0.003 eV/Å, and found its force constants by perturbation theory, at 500 eV and Γ. They were interpolated to 4×4×4 wavevectors, with the long-ranged forces of the Born charges. A mode's diffusivity sums its couplings to the others by the heat flux, and we gave that sum's delta function a Gaussian's standard deviation of 0.91 meV, which is four spacings of the lower half of the modes. The modes have Bose–Einstein statistics, and the structure is frozen at every temperature. Anharmonicity, the long free paths of sound waves, any electrons' heat and a film's interfaces are left out.", "known_error": "It usually reads low, and it failed its check on films. For about 55 bulk oxide glasses at room temperature, it gave a median 0.8 of the measured value, and 0.65 to 1.1 for eight in ten. About a quarter of those were measured as diffusivities, which we multiplied by our own heat capacities. For 19 oxide and nitride films the median was 0.8 too, but that range was 0.5 to 1.6, and it predicted the changes between one laboratory's films no better than assuming none. In–Zn and In–Ga–Zn oxides read 0.45 to 0.75, and no oxide of Hf or Zr could be checked. Other temperatures are nearly unchecked, and the cold values can be much lower still, as Si₃N₄'s was at 100 K.", "cautions": ["Some of these results are doubtful; see the notes after them."], "at_300_k_w_per_m_k": 0.482, "along_x_y_and_z_at_300_k_w_per_m_k": [0.512, 0.518, 0.415], "by_temperature_w_per_m_k": {"100 K": 0.284, "150 K": 0.361, "200 K": 0.415, "250 K": 0.454, "300 K": 0.482, "400 K": 0.517, "500 K": 0.538, "600 K": 0.55}, "notes_on_the_results": {"cautions": ["In this cell, some interpolated modes away from Γ are imaginary, and are left out."]}}, "dielectric_response": {"method": "Perturbation theory in r²SCAN+rVV10 by our DFT code, on a shifted 2×2×2 mesh, with the ions' part from the harmonic modes at Γ. One soft mode can dominate that part in a cell.", "known_error": "These weren't themselves checked against measurements. In 356 oxide cells both constants were a median 2% above those of a method in VASP, whose static constant erred by about 25% against measured oxides. That one was 1.6 to 1.8 times too high for five of nine films with much La or Zr, and only 0.4 to 0.6 of the four highest measured constants, those of Nb₂O₅, SrTa₂O₆, LaLuO₃ and a bismuth borate.", "electronic_dielectric_constant": 4.18, "static_dielectric_constant": 24.2, "mean_born_charges_e": {"Na": 1.25, "Nb": 5.25, "O": -2.05, "Te": 4.26, "W": 5.17}}, "run_times": ["r²SCAN+rVV10 relaxation, perturbation theory with a field and Allen–Feldman sums in our DFT code (101 atoms): 748 s on 16 vCPUs (AMD EPYC)."]}